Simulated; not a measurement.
{"material": "amorphous SiO₂/largely crystalline HfO₂ with an oxide layer of V", "family": "dipole layers between amorphous silica and largely crystalline hafnia", "design": {"dopant": "V", "codopant": null, "share": 50}, "added_cations_1e14_per_cm2": {"V": 7.26}, "method": "Learned potentials made this structure. NEP89 quenched the two films, and PET-MAD relaxed them, and then, with every mass set to 25 u, melted the middle of the stack at 5000 K, held it at 3200 K for 4.5 ps, cooled it to 1400 K in 9 ps and then to 100 K, and relaxed it. r²SCAN in our DFT code at 500 eV (PAW, Γ point, dipole correction) then relaxed it for up to 12 steps, towards 0.12 eV/Å. Atoms tagged 0 stayed where the potentials put them, and those tagged 2 moved as one body. The undoped stacks' and crystalline oxides' values were calculated beforehand in our DFT code, with the same PAW files. A threshold shift is the vacuum step of a blank, which is the same stack with a layer of HfO₂, less this stack's. Each film's order is measured by the strongest Bragg peak of its outermost 12 cations, which is 1 in a perfect crystal. With only that many atoms, even a glass has a sizeable peak by chance. They are mostly atoms that are held during the melt, so either film can be less ordered nearer the layer. A cell counts only if a chain of bonds to oxygen joins the silica to the hafnia. By our own rule, a bond is within 1.25 times the sum of two covalent radii, or 3.1 Å for Ag, Cd, Hg, Tl, Pb, Bi and Po. This test wasn't applied to the blank's cells, or to those of the check against measurements.", "check_against_measurements": {"summary": "This method missed its check against measured shifts twice. At first, against the stack with no layer, only three of La, Al, Y, Mg and Sc had the right sign, where four were asked. The blank was brought in after that, and Ti, Ta, Sr and three lanthanides were tried, the last with Y standing in for them in the melt. Differences between layers were then 0.32 V off (root mean square), where 0.25 was allowed and predicting no change gives 0.44. Against the blank, ten of the 11 shifts were too negative, and two of the three measured as positive weren't reproduced. The most negative shift was about twice the largest reported for it, and for the four new elements with negative measured shifts, differences were no better than predicting none. So the check supports a large change's direction, and not its size. Most measured doses are unknown, and two values are inferred from abstracts. The other elements, and the gap, thickness and energy, are unchecked.", "properties": {"threshold shift": {"bar": "missed, with differences between layers 0.32 V off, where 0.25 was allowed and predicting no change gives 0.44, and two of three measured positive shifts not reproduced", "least_change_taken_as_resolved": "0.75 V"}}}, "limits": "There is no silicon channel, gate metal or fixed charge, and the layer was put at the interface by hand. The potentials have no explicit long-range electrostatics. PET-MAD's energies favour large dipoles more than r²SCAN's do, so it probably exaggerates differences between layers. The slab's free faces can set its gap. The melt's height is fixed by an assumed volume for each oxide, which the added thickness mostly repeats.", "zero_of_the_shifts": "The blank only adds HfO₂ to HfO₂, which should shift nothing, yet its vacuum step lies 0.26 ± 0.05 V from that of the stack with no layer, for an unknown cause. So the zero of these shifts is unsure by about that much, and those from the blank were mostly more negative than the measured ones.", "cells": 112, "threshold_shift_V": {"mean": -0.328, "standard_error": 0.069}, "added_thickness_angstrom": {"mean": 3.634, "standard_error": 0.03}, "slab_gap_r2SCAN_plus_HSE06_opening_eV": {"mean": 2.97, "standard_error": 0.056}, "energy_per_cation_from_crystalline_oxide_eV": {"mean": -0.179, "standard_error": 0.033}, "single_cells_shifts_V": [0.55, -0.28, -0.35, -0.11, -0.29, 0.36, -0.69, -0.21, 0.27, -0.22, -0.36, -0.49, 0.34, -0.64, -0.97, 0.33, 1.12, -0.81, -0.36, -0.35, -0.32, -1.7, 0.24, -0.35, -0.35, -0.5, -2.88, -0.09, -1.16, -0.77, 0.89, 0.48, -0.42, 1.13, -0.19, 0.08, -0.77, -0.28, -1.15, 0.96, -0.44, -0.42, 0.27, -0.54, -0.55, 0.03, 0.86, -1.41, 0.85, -0.54, -0.4, -1.11, 0.02, 0.14, -0.28, -0.88, -0.38, -0.4, 0.31, -0.52, 0.03, -0.15, 0.57, 0.62, -1.52, -0.42, -0.74, -1.09, -0.64, -0.67, -1.28, 0.21, -1.41, -0.93, -0.56, -0.3, -1.61, -1.29, 0.26, -0.78, -0.35, 0.82, 0.36, -0.11, -1.52, -0.19, -0.65, -1.47, -1.48, 0.35, -1.88, -0.04, -1.08, -0.88, -0.81, -0.61, -0.84, -0.54, 0.17, 1.12, -0.09, -0.82, 2.07, 0.4, -0.59, 0.17, 0.71, -0.29, -0.6, 0.28, -0.47, -0.43], "report": "Means over 112 cells, each ± its standard error. Learned potentials melted, quenched and relaxed them, and r²SCAN relaxed their middles further.\nLeft out: 13 because no chain of bonds joined the silica to the hafnia; 3 because the gap was under 0.2 eV.\nThreshold shift from the blank: −0.33 ± 0.07 V. Single cells scatter by 0.73 V, with quartiles of −0.74, −0.36 and +0.17 V.\nThat is a dipole of −0.12 ± 0.03 D for each added cation, counted positive where the hafnia's side is positive.\nFrom the stack with no layer, the shift would be −0.09 ± 0.08 V. The check against measurements didn't settle which zero is better.\nFormal ionic charges on the same atoms, with no electronic screening, would give −1.80 ± 0.42 V from the blank.\nIn 3 of the cells, HSE06 at fixed atoms moves the shift by −0.01 ± 0.00 V. That isn't included.\nNo measured shift was compared for V.\nV: effective coordination number 3.8, with V–O bonds of 1.72 Å. Of its oxygens, 19% also bind Si and 56% Hf. Its depths have a standard deviation of 1.9 Å.\nAgainst the stack with no layer, Si–O–Si bridges change by +0.6 ± 0.2 a cell, and oxygens on just one Si by −1.1 ± 0.4. Against the blank, whose HfO₂ itself opens about two bridges, they change by +2.6 ± 0.2 and −5.2 ± 0.4.\nIn 26 of the 112 cells in the mean, cutting 3 bonds or fewer would part the two films. The other 86 have a mean shift of −0.39 ± 0.08 V.\nThe outermost cations' strongest Bragg peak has a median of 1.00 in the hafnia and 0.58 in the silica.\nThickness added to the stack with no layer: +3.63 ± 0.03 Å. The melt was held 3.39 Å taller, by an assumed 46.7 Å³ for each added cation with its oxygen, so this thickness mostly repeats an input.\nGap of the whole slab: 2.97 ± 0.06 eV, against 5.10 in the blank. It is r²SCAN's mean of 1.79 eV, plus the 1.18 eV that HSE06 adds in 3 of the cells.\nIn r²SCAN the highest filled state lies 95% on O, with 48% in the two unmelted outer layers. In r²SCAN the lowest empty state lies 72% on V, 25% on O, with 1% in the two unmelted outer layers. A state's shares are as our DFT code divides it among the atoms, and another division would give other shares.\nEnergy to take in a cation from V₂O₅ (space group 59, relaxed in r²SCAN in VASP): −0.18 ± 0.03 eV. It includes what the fast quench leaves in the glass.\nr²SCAN's root mean square force on the melted atoms was 0.20 eV/Å before it relaxed them. The largest force left in a cell has a median of 0.10 eV/Å, and is at most 2.32.", "run_times": ["melt and quench of 2 cells with the learned potential PET-MAD, 64 runs (172 atoms): 2,081 to 5,936 s each on 4 vCPUs (AMD EPYC, Intel Xeon).", "r²SCAN relaxation in our DFT code, 128 runs (172 atoms): 104 to 733 s each on 16 vCPUs (AMD EPYC, Intel Xeon).", "HSE06 single point in our DFT code, 3 runs (172 atoms): 557 to 702 s each on 16 vCPUs (AMD EPYC)."]}